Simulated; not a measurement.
{"formula": "PbCrO4", "space_group": "P2_1/c", "property": "relaxed structure and ground state", "method": {"name": "PBEsol", "program": "dft", "in_general": "The crystal is relaxed with density functional theory in a plane-wave PAW code, using PBEsol, a GGA functional, with spin. DFT starts from a learned potential's guess (PET-MAD or PET-OMat) where that lies near the starting structure, and from the starting structure too where the guess goes far. A few collinear magnetic orders are tried wherever a moment survives, and the relaxation keeps the starting symmetry unless such an order lowers it. All this is at 0 K, for perfectly ordered crystals, without zero-point energy, spin–orbit coupling, a Hubbard U or long-range dispersion forces.", "caveats": ["Spin–orbit coupling, which is left out, may narrow this gap. In our tests on 186 insulators with lead, pooled over methods from PBE and r²SCAN to hybrids and G₀W₀, it took 0.3 eV off the gap in the median, and up to 1.4."]}, "structure": {"cell": {"a": 6.752, "b": 7.417, "c": 8.676, "beta": 126.86}, "sites": [["Pb", "4e", 0.1812, 0.1416, 0.2807], ["Cr", "4e", 0.3186, 0.6656, 0.2009], ["O", "4e", 0.1402, 0.6541, 0.6244], ["O", "4e", 0.1904, 0.5099, 0.2502], ["O", "4e", 0.3465, 0.5981, 0.0327], ["O", "4e", 0.3988, 0.2132, 0.1127]], "relaxed_in": "PBEsol", "starting_structure": "a measured one from the Crystallography Open Database", "before_relaxation": {"space_group": "P2_1/c", "cell": {"a": 6.799, "b": 7.438, "c": 8.727, "beta": 127.11}, "sites": [["Pb", "4e", 0.1756, 0.1455, 0.2787], ["Cr", "4e", 0.3192, 0.6636, 0.2011], ["O", "4e", 0.1355, 0.6575, 0.6245], ["O", "4e", 0.1964, 0.5042, 0.2538], ["O", "4e", 0.3437, 0.5999, 0.0295], ["O", "4e", 0.396, 0.2141, 0.1141]]}}, "values": {"volume_Å3_per_atom": 14.49, "density_g_per_cm3": 6.17, "formation_energy_eV_per_atom": -1.698, "band_gap_eV": 1.73, "least_direct_gap_eV": 1.81, "magnetic_order": "none"}, "measured": ["Measured at an unlisted temperature: a = 6.799 Å, b = 7.438 Å, c = 8.727 Å and β = 127.11° (Effenberger and Pertlik, Zeitschrift für Kristallographie, 1986; COD 9015975). The relaxed volume is 1.2% smaller. In the measured cell, the relaxed fractional coordinates put every atom within 0.06 Å of its measured place."], "notes_on_the_results": {"notes": ["Relaxed PbCrO₄: space group P2_1/c, 24 atoms in the primitive cell, 14.49 Å³ per atom, 6.17 g/cm³", "Neighbours: Pb has 8 O at 2.50 to 2.81 Å [1 more O at 3.13 Å]. Cr has 4 O (1 at 1.64, 2 at 1.65 and 1 at 1.66 Å) [CrO₄ tetrahedron, angles 105 to 112°]. O1 has 1 Cr at 1.65 Å and 2 Pb at 2.51 and 2.81 Å. O2 has 1 Cr at 1.65 Å and 2 Pb at 2.55 and 2.75 Å. O3 has 1 Cr at 1.66 Å and 2 Pb at 2.50 and 2.59 Å. O4 has 1 Cr at 1.64 Å and 2 Pb at 2.56 and 2.67 Å. The shortest Pb–Cr distance is 3.29 Å.", "Formation energy: −1.698 eV per atom, from fcc Pb (space group Fm-3m), bcc Cr (space group Im-3m) and O₂ molecules.", "Magnetism: no moments survive from a start with parallel spins.", "Band gap (PBEsol): 1.73 eV, indirect, from a point near k = (0.46, 0, −0.28) to the zone-boundary point k = (0.5, 0, 0). At their nearest, the two edges' k-points lie 0.29 Å⁻¹ apart. The least direct gap is 1.81 eV, at a point near k = (0.48, 0.02, −0.17). Spin–orbit coupling, which is left out, may narrow this gap. In our tests on 186 insulators with lead, pooled over methods from PBE and r²SCAN to hybrids and G₀W₀, it took 0.3 eV off the gap in the median, and up to 1.4. Here k is in the reciprocal axes of the conventional cell."]}, "run_times": {"this_calculation": ["The learned potential PET-OMat, first guess at the structure, which DFT may not use (24 atoms): 9 s on 4 vCPUs (AMD EPYC).", "PBEsol single point (24 atoms, 36 k-points, spin-polarised): 72 s on 4 vCPUs (Intel Xeon).", "PBEsol single point (24 atoms, 120 k-points): 4 s on 16 vCPUs (AMD EPYC).", "PBEsol relaxation (24 atoms, 36 k-points, 10 steps): 23 s on 16 vCPUs (AMD EPYC).", "PBEsol single point with band energies, 2 runs (24 atoms, 36 k-points): 7 s (bands at 59 k-points) and 23 s (bands at 90 k-points) on 16 vCPUs.", "PBEsol single point with band energies (24 atoms, 36 k-points, bands at 15 k-points): 13 s on 4 vCPUs (AMD EPYC).", "Together these used 21 vCPU-minutes."]}}